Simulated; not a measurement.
{"formula": "Tl2TbBiS4", "space_group": "P2/m", "property": "effective masses", "method": {"name": "r²SCAN+rVV10 without spin–orbit coupling or phonons, as the bare bands' conductivity masses, averaged over each edge's carriers at 300 K", "program": "Our DFT code and BoltzTraP2 26.3.1 (and our DFT code for the ground state's spin–orbit coupling)", "known_error": "We have no test with 4f electrons in the core, and in our tests on two lead chalcogenides, of whose gaps spin–orbit coupling takes much, masses without it were about four times the measured ones or more."}, "notes": ["A carrier's mass is the harmonic mean over directions.", "The distance to the next band is the least at one k-point, among the states within 0.1 eV of the edge.", "Real 4f levels, which are left out, can lie within the gap, and then take the place of a band edge.", "Coordinates of k are in the reciprocal axes of the conventional cell.", "The remaining notes are on the crystal's structure and ground state.", "Tb is calculated as trivalent, with its 4f electrons held in the core, so their moment and levels are left out. Its PAW file is pslibrary's, regenerated with an added f projector that was set by agreement with VASP.", "The ground state's two gaps alone don't show whether spin–orbit coupling has inverted the bands.", "Without spin–orbit coupling, the gap in r²SCAN+rVV10 of a compound of Pb, Bi or Po can be far wider than the real one, as it is in PbTe and Bi₂Te₃.", "With spin–orbit coupling a gap in r²SCAN+rVV10 is usually too narrow, unless the bands are inverted, so it needn't be nearer the real one than the gap without."], "caution": "Some of these results are doubtful; see the notes after them.", "values": {"electron_mass_mₑ": 0.26, "electron_masses_by_direction_mₑ": {"at 3° from [101]": 0.18, "along b": 0.21, "at 8° from [10−1]": 0.81}, "electron_density_of_states_mass_mₑ": 0.3, "effective_density_of_conduction_states_at_300_K_per_cm3": 4.2e+18, "conduction_bottom_at": "zone-boundary point k = (0.5, 0.5, −0.5)", "distance_to_the_next_conduction_band_eV": 0.42, "hole_mass_mₑ": 0.45, "hole_masses_by_direction_mₑ": {"at 3° from the normal to the ab plane": 0.29, "at 3° from a": 0.6, "along b": 0.64}, "hole_density_of_states_mass_mₑ": 0.46, "effective_density_of_valence_states_at_300_K_per_cm3": 7.9e+18, "valence_top_at": "zone-boundary point k = (0, 0, 0.5)", "distance_to_the_next_valence_band_eV": 1.05}, "structure": {"cell": {"a": 7.043, "b": 4.044, "c": 7.76, "beta": 107.43}, "sites": [["Tl", "1a", 0, 0, 0], ["Tl", "1e", 0.5, 0.5, 0], ["Tb", "1f", 0, 0.5, 0.5], ["Bi", "1g", 0.5, 0, 0.5], ["S", "2m", 0.2284, 0, 0.7034], ["S", "2n", 0.2571, 0.5, 0.2918]], "relaxed_in": "r²SCAN+rVV10", "starting_structure": "a calculated one from the Alexandria database"}, "ground_state": {"method": "r²SCAN+rVV10", "program": "Our DFT code, and our DFT code for spin–orbit coupling", "energy_above_hull_meV_per_atom": 0, "magnetic_order_without_4f_moments": "none"}, "notes_on_the_results": {"notes": ["Spin–orbit coupling, which is left out, takes much of r²SCAN+rVV10's gap, so the real masses may be far from these, and even several times lighter.", "Spin–orbit coupling, which is left out, may take much of so narrow a gap or invert it, which would make these masses false.", "The remaining notes are on the crystal's structure and ground state.", "The earlier builds can't add it with PAW files that hold 4f electrons in the core. The two runs' gaps are 0.52 eV with the coupling and 0.97 eV without it. The gap with the coupling is given as it stands, so its difference from the ground state's own gap includes the change of PAW data."]}, "run_times": {"this_property": ["Our DFT code, r²SCAN+rVV10 single point with band energies (8 atoms, 48 k-points, bands at 75 k-points): 15 s on 4 vCPUs (Intel Xeon).", "Our DFT code, r²SCAN+rVV10 single point with band energies, 4 runs (8 atoms, 48 k-points): from 7 s (bands at 263 k-points) to 14 s (bands at 320 k-points) on 16 vCPUs (Intel Xeon), summing to 43 s.", "BoltzTraP2, band interpolation and Boltzmann transport (8 atoms, 3 bands, 579 irreducible k-points): 6 s on 4 vCPUs (AMD EPYC).", "Together these used 13 vCPU-minutes."]}}